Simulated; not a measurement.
{"series": "Metals through graphene with a divacancy rebuilt as three pentagons and three heptagons", "what_changes": "the metal", "about": "These values are gathered from the members' own records, and the series may have further members that aren't given here. A pair of members is compared in the methods that have both. The methods disagree on it if two put it in opposite orders, each by more than any stated margin, and it's otherwise too close to tell if one is within that margin. Signs are counted likewise. A percentage is null where the mean size is within the margin. Agreement between methods doesn't show that they're right.", "quantities": [{"quantity": "the barrier for one neutral atom to pass through, from where it lands on the upper face (0 where it falls into the opening; a low one can hide a deep trap, as it leaves out the energy to get away), in eV", "methods_and_checks": ["Plane-wave PAW DFT in our DFT code, on a neutral, free-standing sheet. r²SCAN+rVV10 (in TaS₂ and NbS₂, rev-vdW-DF2) relaxed the minima and paths, which the learned potential PET-MAD-S 1.6 proposed, and the other functionals are single points at its structures. The barriers are unchecked, as we found no measured one for a metal's passage through a known opening. Against related measurements, mostly on supported sheets or bulk crystals, r²SCAN+rVV10 missed two of our marks. Taking a top under the free atom's energy plus 0.3 eV as passable, it gave 4 of 5 reported outcomes (3 of them inferred with DFT's help), but not the only one that was blocked, Au at bilayer silica. For K on graphene it gave a binding 46% (0.46 eV) stronger, and a height just over 7% lower, than those on graphite, against marks of 25% and 7%. It met our marks on 6 bond lengths in graphene's holes (1.2% off on average; 4 are EXAFS fits of N-doped carbon powders) and on adatoms' sites and magnetism (5 of 6 right, but not Co's site). The search can miss a lower path or minimum. A second one, with other random starts and twice the effort, moved 5 of 58 random cases' barriers by over 0.1 eV: one down by 0.4 eV (53%), and four up by 8 to 14%. Another learned potential led DFT to a barrier over 0.1 eV lower in 2 of 27 (by 4 to 5%), and to such a deeper minimum in 1 of 28 (by 7% of its binding). Cells about twice as large moved 10 barriers by 0.05 eV on average (1.5% of their mean, but 45% of the smallest), and their binding energies by up to 7%, though the cases that depend most on the k-mesh weren't among them. In 4 cases VASP, on the same structures, differed by up to 0.02 eV in the barrier (at most 8%) and up to 0.13 eV in the binding energy (29% of that one)."], "members": [{"member": "Li", "r²SCAN+rVV10": 2.83, "HSE06+rVV10": 2.8, "rev-vdW-DF2": 2.86, "RPBE": 2.95}, {"member": "Na", "r²SCAN+rVV10": 9.02, "HSE06+rVV10": 9.05, "rev-vdW-DF2": 9.07, "RPBE": 9.54}, {"member": "Mg", "r²SCAN+rVV10": 5.7, "HSE06+rVV10": 5.73, "rev-vdW-DF2": 6.0, "RPBE": 6.3}, {"member": "Al", "r²SCAN+rVV10": 3.98, "HSE06+rVV10": 4.29, "rev-vdW-DF2": 4.33, "RPBE": 4.45}, {"member": "K", "r²SCAN+rVV10": 11.99, "HSE06+rVV10": 12.34, "rev-vdW-DF2": 11.89, "RPBE": 11.93}, {"member": "Ca", "r²SCAN+rVV10": 8.52, "HSE06+rVV10": 8.85, "rev-vdW-DF2": 8.22, "RPBE": 8.16}, {"member": "Sc", "r²SCAN+rVV10": 5.09, "HSE06+rVV10": 5.37, "rev-vdW-DF2": 5.02, "RPBE": 4.99}, {"member": "Ti", "note": "In r²SCAN+rVV10 the cell's moment is 2 μB at the upper landing and 0 at the top, so the barrier assumes that the spin changes freely on the way.", "r²SCAN+rVV10": 3.82, "HSE06+rVV10": 4.18, "rev-vdW-DF2": 3.65, "RPBE": 3.96}, {"member": "V", "note": "In r²SCAN+rVV10 the cell's moment is 3 μB at the upper landing and 1 at the top, so the barrier assumes that the spin changes freely on the way.", "r²SCAN+rVV10": 2.86, "HSE06+rVV10": 3.36, "rev-vdW-DF2": 2.65, "RPBE": 3.12}, {"member": "Cr", "note": "In r²SCAN+rVV10 the cell's moment is 4 μB at the upper landing and 2 at the top, so the barrier assumes that the spin changes freely on the way.", "r²SCAN+rVV10": 3.26, "HSE06+rVV10": 4.04, "rev-vdW-DF2": 2.82, "RPBE": 3.16}, {"member": "Mn", "note": "In r²SCAN+rVV10 the cell's moment is 6 μB at the upper landing and 1 at the top, so the barrier assumes that the spin changes freely on the way. Another proposed path gave no reliable top, and could be lower.", "r²SCAN+rVV10": 3.21, "HSE06+rVV10": 4.07, "rev-vdW-DF2": 2.38, "RPBE": 2.82}, {"member": "Fe", "note": "In r²SCAN+rVV10 the cell's moment is 4 μB at the upper landing and 0 at the top, so the barrier assumes that the spin changes freely on the way.", "r²SCAN+rVV10": 2.29, "HSE06+rVV10": 3.27, "rev-vdW-DF2": 1.7, "RPBE": 2.19}, {"member": "Co", "r²SCAN+rVV10": 1.94, "HSE06+rVV10": 3.05, "rev-vdW-DF2": 1.69, "RPBE": 2.27}, {"member": "Ni", "r²SCAN+rVV10": 2.1, "HSE06+rVV10": 2.89, "rev-vdW-DF2": 2.45, "RPBE": 2.94}, {"member": "Cu", "r²SCAN+rVV10": 3.36, "HSE06+rVV10": 4.15, "rev-vdW-DF2": 3.58, "RPBE": 3.88}, {"member": "Zn", "r²SCAN+rVV10": 4.66, "HSE06+rVV10": 5.22, "rev-vdW-DF2": 5.29, "RPBE": 5.69}, {"member": "Ga", "r²SCAN+rVV10": 5.22, "HSE06+rVV10": 5.47, "rev-vdW-DF2": 5.56, "RPBE": 5.72}, {"member": "Sr", "r²SCAN+rVV10": 9.84, "HSE06+rVV10": 10.19, "rev-vdW-DF2": 9.47, "RPBE": 9.41}, {"member": "Y", "note": "A fresh run at the landing from above ended 0.06 eV over the relaxation's electronic state. The lower energy is given, and the other runs there started from the fresh one.", "r²SCAN+rVV10": 6.23, "HSE06+rVV10": 6.57, "rev-vdW-DF2": 6.12, "RPBE": 6.05}, {"member": "Zr", "note": "A trap lies on the path, out of which the atom has to climb about 5.2 eV in r²SCAN+rVV10, more than the barrier from above. In r²SCAN+rVV10 the cell's moment is 2 μB at the upper landing and 0 at the top, so the barrier assumes that the spin changes freely on the way.", "r²SCAN+rVV10": 4.16, "HSE06+rVV10": 4.5, "rev-vdW-DF2": 3.98, "RPBE": 4.09}, {"member": "Nb", "r²SCAN+rVV10": 3.21, "HSE06+rVV10": 3.62, "rev-vdW-DF2": 3.21, "RPBE": 3.3}, {"member": "Mo", "note": "The program couldn't confirm that the top is a first-order saddle.", "r²SCAN+rVV10": 3.28, "HSE06+rVV10": 3.76, "rev-vdW-DF2": 3.11, "RPBE": 3.34}, {"member": "Ru", "r²SCAN+rVV10": 3.05, "HSE06+rVV10": 3.52, "rev-vdW-DF2": 2.97, "RPBE": 3.31}, {"member": "Rh", "r²SCAN+rVV10": 3.34, "HSE06+rVV10": 3.7, "rev-vdW-DF2": 3.31, "RPBE": 3.67}, {"member": "Pd", "r²SCAN+rVV10": 4.78, "HSE06+rVV10": 5.17, "rev-vdW-DF2": 4.77, "RPBE": 5.15}, {"member": "Ag", "r²SCAN+rVV10": 5.89, "HSE06+rVV10": 6.39, "rev-vdW-DF2": 5.92, "RPBE": 6.35}, {"member": "Cd", "r²SCAN+rVV10": 6.93, "HSE06+rVV10": 7.07, "rev-vdW-DF2": 7.27, "RPBE": 7.7}, {"member": "In", "r²SCAN+rVV10": 7.19, "HSE06+rVV10": 7.33, "rev-vdW-DF2": 7.4, "RPBE": 7.57}, {"member": "Sn", "r²SCAN+rVV10": 7.35, "HSE06+rVV10": 7.62, "rev-vdW-DF2": 7.43, "RPBE": 7.45}, {"member": "Sb", "note": "In r²SCAN+rVV10 the cell's moment is 2 μB at the upper landing and 0 at the top, so the barrier assumes that the spin changes freely on the way.", "r²SCAN+rVV10": 6.0, "HSE06+rVV10": 6.03, "rev-vdW-DF2": 5.94, "RPBE": 6.09}, {"member": "Cs", "r²SCAN+rVV10": 14.39, "HSE06+rVV10": 14.58, "rev-vdW-DF2": 14.0, "RPBE": 14.11}, {"member": "Hf", "note": "In r²SCAN+rVV10 the cell's moment is 2 μB at the upper landing and 0 at the top, so the barrier assumes that the spin changes freely on the way.", "r²SCAN+rVV10": 3.47, "HSE06+rVV10": 3.84, "rev-vdW-DF2": 3.41, "RPBE": 3.46}, {"member": "W", "note": "In r²SCAN+rVV10 the cell's moment is 0 μB at the upper landing and 2 at the top, so the barrier assumes that the spin changes freely on the way.", "r²SCAN+rVV10": 2.62, "HSE06+rVV10": 2.67, "rev-vdW-DF2": 2.72, "RPBE": 2.67}, {"member": "Re", "r²SCAN+rVV10": 1.88, "HSE06+rVV10": 1.76, "rev-vdW-DF2": 1.89, "RPBE": 1.94}, {"member": "Ir", "r²SCAN+rVV10": 1.8, "HSE06+rVV10": 2.1, "rev-vdW-DF2": 1.83, "RPBE": 2.07}, {"member": "Pt", "r²SCAN+rVV10": 2.87, "HSE06+rVV10": 3.12, "rev-vdW-DF2": 3.05, "RPBE": 3.3}, {"member": "Au", "r²SCAN+rVV10": 4.74, "HSE06+rVV10": 5.1, "rev-vdW-DF2": 4.83, "RPBE": 5.13}, {"member": "Pb", "r²SCAN+rVV10": 8.55, "HSE06+rVV10": 8.69, "rev-vdW-DF2": 8.6, "RPBE": 8.74}, {"member": "Bi", "note": "In r²SCAN+rVV10 the cell's moment is 2 μB at the upper landing and 0 at the top, so the barrier assumes that the spin changes freely on the way.", "r²SCAN+rVV10": 8.59, "HSE06+rVV10": 8.66, "rev-vdW-DF2": 8.3, "RPBE": 8.49}], "agreement": {"margin": 0.1, "all methods": {"on_each_member's_sign": {"agree": 39, "disagree": 0}, "on_each_pair's_order": {"agree": 662, "disagree": 47, "too_close_to_tell": 32}}, "HSE06+rVV10 against r²SCAN+rVV10": {"on_each_member's_sign": {"agree": 39, "disagree": 0}, "on_each_pair's_order": {"agree": 698, "disagree": 12, "too_close_to_tell": 31}, "mean_difference": 0.362, "mean_absolute_difference_as_percent_of_the_mean_size": 7.2, "mean_absolute_difference_in_changes_between_members_as_percent_of_their_mean_size": 9.8}, "rev-vdW-DF2 against r²SCAN+rVV10": {"on_each_member's_sign": {"agree": 39, "disagree": 0}, "on_each_pair's_order": {"agree": 691, "disagree": 15, "too_close_to_tell": 35}, "mean_difference": -0.0338, "mean_absolute_difference_in_changes_between_members_as_percent_of_their_mean_size": 10.0}, "RPBE against r²SCAN+rVV10": {"on_each_member's_sign": {"agree": 39, "disagree": 0}, "on_each_pair's_order": {"agree": 684, "disagree": 24, "too_close_to_tell": 33}, "mean_difference": 0.191, "mean_absolute_difference_as_percent_of_the_mean_size": 5.9, "mean_absolute_difference_in_changes_between_members_as_percent_of_their_mean_size": 12.2}}}, {"quantity": "the atom's binding energy in the deepest minimum that was found at the opening with the sheet's atoms in their places, from the free atom (positive where it binds), in eV", "methods_and_checks": ["Plane-wave PAW DFT in our DFT code, on a neutral, free-standing sheet. r²SCAN+rVV10 (in TaS₂ and NbS₂, rev-vdW-DF2) relaxed the minima and paths, which the learned potential PET-MAD-S 1.6 proposed, and the other functionals are single points at its structures. The barriers are unchecked, as we found no measured one for a metal's passage through a known opening. Against related measurements, mostly on supported sheets or bulk crystals, r²SCAN+rVV10 missed two of our marks. Taking a top under the free atom's energy plus 0.3 eV as passable, it gave 4 of 5 reported outcomes (3 of them inferred with DFT's help), but not the only one that was blocked, Au at bilayer silica. For K on graphene it gave a binding 46% (0.46 eV) stronger, and a height just over 7% lower, than those on graphite, against marks of 25% and 7%. It met our marks on 6 bond lengths in graphene's holes (1.2% off on average; 4 are EXAFS fits of N-doped carbon powders) and on adatoms' sites and magnetism (5 of 6 right, but not Co's site). The search can miss a lower path or minimum. A second one, with other random starts and twice the effort, moved 5 of 58 random cases' barriers by over 0.1 eV: one down by 0.4 eV (53%), and four up by 8 to 14%. Another learned potential led DFT to a barrier over 0.1 eV lower in 2 of 27 (by 4 to 5%), and to such a deeper minimum in 1 of 28 (by 7% of its binding). Cells about twice as large moved 10 barriers by 0.05 eV on average (1.5% of their mean, but 45% of the smallest), and their binding energies by up to 7%, though the cases that depend most on the k-mesh weren't among them. In 4 cases VASP, on the same structures, differed by up to 0.02 eV in the barrier (at most 8%) and up to 0.13 eV in the binding energy (29% of that one)."], "members": [{"member": "Li", "r²SCAN+rVV10": 2.66, "HSE06+rVV10": 2.73, "rev-vdW-DF2": 2.49, "RPBE": 2.22}, {"member": "Na", "r²SCAN+rVV10": 2.21, "HSE06+rVV10": 2.23, "rev-vdW-DF2": 1.91, "RPBE": 1.64}, {"member": "Mg", "r²SCAN+rVV10": 1.09, "HSE06+rVV10": 1.03, "rev-vdW-DF2": 0.67, "RPBE": 0.32}, {"member": "Al", "r²SCAN+rVV10": 2.61, "HSE06+rVV10": 2.82, "rev-vdW-DF2": 2.53, "RPBE": 2.07}, {"member": "K", "r²SCAN+rVV10": 2.66, "HSE06+rVV10": 2.68, "rev-vdW-DF2": 2.37, "RPBE": 2.0}, {"member": "Ca", "r²SCAN+rVV10": 3.37, "HSE06+rVV10": 3.23, "rev-vdW-DF2": 2.85, "RPBE": 2.29}, {"member": "Sc", "r²SCAN+rVV10": 3.86, "HSE06+rVV10": 3.76, "rev-vdW-DF2": 3.65, "RPBE": 2.99}, {"member": "Ti", "r²SCAN+rVV10": 3.65, "HSE06+rVV10": 3.74, "rev-vdW-DF2": 3.78, "RPBE": 3.17}, {"member": "V", "r²SCAN+rVV10": 2.87, "HSE06+rVV10": 2.89, "rev-vdW-DF2": 2.92, "RPBE": 2.3}, {"member": "Cr", "r²SCAN+rVV10": 1.68, "HSE06+rVV10": 1.76, "rev-vdW-DF2": 1.65, "RPBE": 1.08}, {"member": "Mn", "note": "Another proposed path gave no reliable top, and could be lower.", "r²SCAN+rVV10": 1.76, "HSE06+rVV10": 1.6, "rev-vdW-DF2": 1.34, "RPBE": 0.96}, {"member": "Fe", "r²SCAN+rVV10": 2.1, "HSE06+rVV10": 1.81, "rev-vdW-DF2": 1.99, "RPBE": 1.38}, {"member": "Co", "r²SCAN+rVV10": 2.15, "HSE06+rVV10": 1.86, "rev-vdW-DF2": 2.19, "RPBE": 1.55}, {"member": "Ni", "r²SCAN+rVV10": 2.23, "HSE06+rVV10": 1.98, "rev-vdW-DF2": 2.39, "RPBE": 1.73}, {"member": "Cu", "r²SCAN+rVV10": 1.73, "HSE06+rVV10": 1.6, "rev-vdW-DF2": 1.32, "RPBE": 0.8}, {"member": "Zn", "r²SCAN+rVV10": 0.15, "HSE06+rVV10": 0.16, "rev-vdW-DF2": 0.13, "RPBE": -0.11}, {"member": "Ga", "r²SCAN+rVV10": 2.44, "HSE06+rVV10": 2.6, "rev-vdW-DF2": 2.34, "RPBE": 1.82}, {"member": "Sr", "r²SCAN+rVV10": 3.38, "HSE06+rVV10": 3.35, "rev-vdW-DF2": 2.79, "RPBE": 2.24}, {"member": "Y", "note": "A fresh run at the landing from above ended 0.06 eV over the relaxation's electronic state. The lower energy is given, and the other runs there started from the fresh one.", "r²SCAN+rVV10": 4.18, "HSE06+rVV10": 4.41, "rev-vdW-DF2": 3.95, "RPBE": 3.23}, {"member": "Zr", "note": "In r²SCAN+rVV10 a minimum with an atom of the sheet out of its place lies 2.68 eV deeper.", "r²SCAN+rVV10": 4.22, "HSE06+rVV10": 4.72, "rev-vdW-DF2": 4.31, "RPBE": 3.59}, {"member": "Nb", "r²SCAN+rVV10": 3.31, "HSE06+rVV10": 3.64, "rev-vdW-DF2": 3.69, "RPBE": 2.81}, {"member": "Mo", "note": "The program couldn't confirm that the top is a first-order saddle.", "r²SCAN+rVV10": 1.95, "HSE06+rVV10": 2.26, "rev-vdW-DF2": 2.41, "RPBE": 1.56}, {"member": "Ru", "r²SCAN+rVV10": 2.93, "HSE06+rVV10": 2.94, "rev-vdW-DF2": 3.37, "RPBE": 2.46}, {"member": "Rh", "r²SCAN+rVV10": 2.84, "HSE06+rVV10": 2.7, "rev-vdW-DF2": 3.17, "RPBE": 2.34}, {"member": "Pd", "r²SCAN+rVV10": 2.26, "HSE06+rVV10": 1.94, "rev-vdW-DF2": 1.99, "RPBE": 1.32}, {"member": "Ag", "r²SCAN+rVV10": 1.0, "HSE06+rVV10": 1.04, "rev-vdW-DF2": 0.82, "RPBE": 0.32}, {"member": "Cd", "r²SCAN+rVV10": 0.19, "HSE06+rVV10": 0.19, "rev-vdW-DF2": 0.14, "RPBE": -0.13}, {"member": "In", "r²SCAN+rVV10": 2.29, "HSE06+rVV10": 2.45, "rev-vdW-DF2": 2.19, "RPBE": 1.63}, {"member": "Sn", "r²SCAN+rVV10": 2.4, "HSE06+rVV10": 2.69, "rev-vdW-DF2": 2.37, "RPBE": 1.67}, {"member": "Sb", "r²SCAN+rVV10": 0.81, "HSE06+rVV10": 0.99, "rev-vdW-DF2": 0.88, "RPBE": 0.26}, {"member": "Cs", "r²SCAN+rVV10": 2.91, "HSE06+rVV10": 2.96, "rev-vdW-DF2": 2.61, "RPBE": 2.17}, {"member": "Hf", "r²SCAN+rVV10": 4.05, "HSE06+rVV10": 4.25, "rev-vdW-DF2": 3.7, "RPBE": 2.98}, {"member": "W", "r²SCAN+rVV10": 2.97, "HSE06+rVV10": 3.02, "rev-vdW-DF2": 3.33, "RPBE": 2.12}, {"member": "Re", "r²SCAN+rVV10": 2.06, "HSE06+rVV10": 1.66, "rev-vdW-DF2": 2.15, "RPBE": 1.19}, {"member": "Ir", "r²SCAN+rVV10": 2.96, "HSE06+rVV10": 3.04, "rev-vdW-DF2": 3.19, "RPBE": 2.28}, {"member": "Pt", "r²SCAN+rVV10": 2.71, "HSE06+rVV10": 2.58, "rev-vdW-DF2": 2.74, "RPBE": 1.95}, {"member": "Au", "r²SCAN+rVV10": 1.38, "HSE06+rVV10": 1.27, "rev-vdW-DF2": 1.25, "RPBE": 0.62}, {"member": "Pb", "r²SCAN+rVV10": 2.19, "HSE06+rVV10": 2.51, "rev-vdW-DF2": 2.22, "RPBE": 1.52}, {"member": "Bi", "r²SCAN+rVV10": 0.71, "HSE06+rVV10": 0.93, "rev-vdW-DF2": 0.84, "RPBE": 0.21}], "agreement": {"margin": 0.1, "all methods": {"on_each_member's_sign": {"agree": 37, "disagree": 2}, "on_each_pair's_order": {"agree": 614, "disagree": 40, "too_close_to_tell": 87}}, "HSE06+rVV10 against r²SCAN+rVV10": {"on_each_member's_sign": {"agree": 39, "disagree": 0}, "on_each_pair's_order": {"agree": 664, "disagree": 7, "too_close_to_tell": 70}, "mean_difference": 0.0282, "mean_absolute_difference_as_percent_of_the_mean_size": 6.7, "mean_absolute_difference_in_changes_between_members_as_percent_of_their_mean_size": 19.8}, "rev-vdW-DF2 against r²SCAN+rVV10": {"on_each_member's_sign": {"agree": 39, "disagree": 0}, "on_each_pair's_order": {"agree": 642, "disagree": 23, "too_close_to_tell": 76}, "mean_difference": -0.0587, "mean_absolute_difference_as_percent_of_the_mean_size": 9.0, "mean_absolute_difference_in_changes_between_members_as_percent_of_their_mean_size": 26.0}, "RPBE against r²SCAN+rVV10": {"on_each_member's_sign": {"agree": 37, "disagree": 2}, "on_each_pair's_order": {"agree": 655, "disagree": 9, "too_close_to_tell": 77}, "mean_difference": -0.676, "mean_absolute_difference_as_percent_of_the_mean_size": 28.4, "mean_absolute_difference_in_changes_between_members_as_percent_of_their_mean_size": 20.3}}}]}